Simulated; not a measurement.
{"formula": "Ba3Ta2Se9", "space_group": "P2_1/c", "property": "a calculation that gave no result", "of": "the gap and the moments in HISS, a hybrid with two range separations", "method": {"name": "a middle-range hybrid, starting from the crystal as relaxed in r²SCAN+rVV10", "program": "dft", "in_general": "HISS has exact exchange only at middle range (Lucero et al., 2012). Spin–orbit coupling and zero-point motion are left out. Allowing for those, in our tests it usually beat HSE06 in main-group semiconductors above 1.5 eV (tetrahedral ones mostly within 0.3), copper and silver halides, and wide-gap ionic crystals, though there it stays too narrow. Narrower gaps were too wide, and transition-metal oxides' by up to 3 eV. The DFT code gives the levels and the moments, and our own scripts find the band edges among them."}, "notes": ["Its times may leave out other runs that it had begun."], "structure": {"cell": {"a": 7.366, "b": 12.394, "c": 17.605, "beta": 97.38}, "sites": [["Ba", "4e", 0.2381, 0.0871, 0.0848], ["Ba", "4e", 0.2475, 0.0638, 0.4175], ["Ba", "4e", 0.2505, 0.7477, 0.7472], ["Ta", "4e", 0.2163, 0.0624, 0.8508], ["Ta", "4e", 0.2757, 0.0682, 0.6527], ["Se", "4e", -0.0006, 0.0232, 0.2501], ["Se", "4e", 0.0073, 0.652, 0.5808], ["Se", "4e", 0.0084, 0.1932, 0.6175], ["Se", "4e", 0.195, 0.5841, 0.0703], ["Se", "4e", 0.2467, 0.2304, 0.7553], ["Se", "4e", 0.3185, 0.5787, 0.4385], ["Se", "4e", 0.4624, 0.21, 0.8798], ["Se", "4e", 0.4954, 0.5136, 0.2566], ["Se", "4e", 0.4897, 0.1611, 0.5816]], "relaxed_in": "r²SCAN+rVV10", "starting_structure": "a measured one from the Crystallography Open Database"}, "notes_on_the_results": {"notes": ["The run of HISS didn't finish."]}, "run_times": {"this_calculation": ["HISS single point with band energies, unfinished (56 atoms, 4 k-points, bands at 2 k-points): 10 h on 32 vCPUs (Intel Xeon)."]}}